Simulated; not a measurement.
{"formula": "MnIr2Ga8", "space_group": "C2/m", "property": "altermagnetism and spin splitting", "method": {"name": "r²SCAN", "program": "dft", "known_error": "Its classing of a given order agreed with a second analysis for all 137 antiferromagnets in our tests, so it is as sure as the calculated order and structure."}, "notes": ["The values leave out spin–orbit coupling.", "The remaining notes are on the crystal's structure and ground state.", "r²SCAN can give a metal moments that are too large, or that the real one lacks, and can choose the wrong order."], "structure": {"cell": {"a": 10.662, "b": 8.641, "c": 4.584, "beta": 112.15}, "sites": [["Mn", "2a", 0, 0, 0], ["Ir", "4i", 0.3164, 0, 0.0579], ["Ga", "4i", 0.1307, 0, 0.5406], ["Ga", "4i", 0.4233, 0, 0.66], ["Ga", "8j", 0.1335, 0.2219, 0.0122]], "relaxed_in": "r²SCAN", "starting_structure": "a calculated one from the Alexandria database"}, "values": {"is_altermagnet": false, "largest_spin_moment_within_a_sphere_μB": 2.03}, "ground_state": {"method": "r²SCAN", "program": "dft", "energy_above_hull_meV_per_atom": 102, "magnetic_order": "antiferromagnetic"}, "notes_on_the_results": {"notes": ["In the calculated order, spins are opposed in all of the Mn–Mn pairs at 4.58 Å. The real crystal's pattern can be another.", "It isn't an altermagnet, since a translation takes one spin's atoms to the other's, which makes the two spins' bands the same at every k-point. None of the orders that were searched is one."]}}